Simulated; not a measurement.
{"formula": "Mg(NO3)3", "space_group": "Cc", "property": "surface energy and work function", "of": {"face": "(0 0 1)", "terminations": ["O, with O at 0.22 Å and O at 0.60 Å beneath it as cut", "Mg, with 3 O at 0.69 Å beneath it as cut"]}, "method": {"name": "r²SCAN on a slab", "program": "dft", "known_error": "In our r²SCAN tests on four faces of Fe and Ni, work functions were 0.25 to 1.0 eV too low, and Fe's mean surface energy matched measurement; other magnets' are untested."}, "notes": ["The slab was started in the crystal's magnetic order, and no other was tried at the face.", "The surface stress is rough: in our test on one face of a metal, it went from 0.8 to 1.9 N/m with the mesh and the thickness.", "The cut breaks 6.4 Mg–O (2.06 to 2.09 Å) bonds per nm², for the two new faces together.", "The slab's two sides differ, so its energy and stress are their means, and any pair of numbers is in the order of the terminations.", "The slab is bare and stoichiometric. A learned potential (PET-OMat) chose its cut and starting positions, from which r²SCAN relaxed it, with its middle held. A reconstruction may have been missed, and no other thickness was tried.", "The remaining notes are on the crystal's structure and ground state.", "r²SCAN can give a metal moments that are too large, or that the real one lacks, and can choose the wrong order."], "caution": "Some of these results are doubtful; see the notes after them.", "values": {"mean_surface_energy_J_per_m2": 0.04, "work_function_eV": [7.95, 8.48], "mean_tensile_surface_stress_averaged_over_directions_N_per_m": 0.1, "outer_atoms_move_out_from_slab_middle_A": [{"O": -0.56}, {"Mg": -2.41}]}, "structure": {"cell": {"a": 13.819, "b": 6.774, "c": 8.842, "beta": 122.26}, "sites": [["Mg", "4a", 0, 0.2199, 0], ["N", "4a", 0.0671, 0.1684, 0.7185], ["N", "4a", 0.2491, 0.3878, 0.2039], ["N", "4a", 0.432, 0.0399, 0.7252], ["O", "4a", 0.0256, 0.1051, 0.8052], ["O", "4a", 0.0565, 0.0692, 0.5924], ["O", "4a", 0.1179, 0.3276, 0.7572], ["O", "4a", 0.1736, 0.2707, 0.1828], ["O", "4a", 0.2382, 0.5094, 0.582], ["O", "4a", 0.3382, 0.4017, 0.3563], ["O", "4a", 0.3603, 0.0629, 0.1023], ["O", "4a", 0.4681, 0.0029, 0.3857], ["O", "4a", 0.4718, 0.1928, 0.6979]], "relaxed_in": "r²SCAN", "starting_structure": "a calculated one from the Alexandria database", "slab": {"atoms": 52, "thickness_A": 15.0, "surface_cell": {"a": 6.77, "b": 7.7, "gamma": 116.1}}}, "ground_state": {"method": "r²SCAN", "program": "dft", "energy_above_hull_meV_per_atom": 94, "magnetic_order": "ferromagnetic", "kind_of_order_is_decided_in_this_method": false}, "notes_on_the_results": {"notes": ["Relaxing moves Mg atoms by up to 2.9 Å, so the values are of a face that has rearranged, and may no longer end as it was cut.", "The surface energy is so low that long-range dispersion forces, which r²SCAN lacks, may add much to it.", "The atoms of so soft a crystal can stay where the learned potential left them, with forces under the limit, so the outer atoms' moves are unsure.", "Another cut of this face gives 0.16 J/m², as the mean of its two sides.", "The remaining notes are on the crystal's structure and ground state.", "The magnetic order is undecided, since a rougher run with opposed spins, which are slight within the atomic spheres, ended near or below parallel spins and wasn't followed up.", "The ground state's Fermi level lies about 0.1 eV below a gap of about 3.6 eV, with 2 holes between them for every 26 atoms. The crystal's carriers and moments are those of holes in its anions' p bands. A functional without exact exchange spreads such holes too far, and so can a hybrid on the same symmetric structure. A real crystal would probably trap them, on single anions or in bonds between two, and not be a magnetic metal."]}, "run_times": {"this_property": ["The learned potential PET-OMat, first guess at the structure, which DFT may not use (26 atoms): 14 s on 4 vCPUs (Intel Xeon).", "The learned potential PET-OMat, screening and relaxations of candidate slabs, 4 runs: from 1.9 min (at most 96 atoms, 1 face) to 7.1 min (at most 96 atoms, 10 faces) on 16 vCPUs (AMD EPYC), summing to 18 min.", "r²SCAN relaxation in a fixed cell, 6 runs (52 atoms, 30 k-points, spin-polarised, cell with vacuum): from 4.0 min (13 steps) to 21 min (12 steps) on 16 vCPUs, summing to 53 min.", "r²SCAN single point, 9 runs (spin-polarised): from 1.7 min to 6.1 min (both of those: 52 atoms, 56 k-points, cell with vacuum) on 16 vCPUs, summing to 37 min.", "Together these used 29 vCPU-hours.", "These runs were for 6 cuts of its faces together."]}}